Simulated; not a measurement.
{"material": "amorphous SiO₂/largely crystalline HfO₂ with an oxide layer of 50% La and 50% Ra", "family": "dipole layers between amorphous silica and largely crystalline hafnia", "design": {"dopant": "La", "codopant": "Ra", "share": 50}, "added_cations_1e14_per_cm2": {"La": 3.63, "Ra": 3.63}, "method": "Learned potentials made this structure. NEP89 quenched the two films, and PET-MAD relaxed them, and then, with every mass set to 25 u, melted the middle of the stack at 5000 K, held it at 3200 K for 4.5 ps, cooled it to 1400 K in 9 ps and then to 100 K, and relaxed it. r²SCAN at 500 eV (PAW, Γ point, dipole correction) then relaxed it for up to 12 steps, towards 0.12 eV/Å. Atoms tagged 0 stayed where the potentials put them, and those tagged 2 moved as one body. The undoped stacks' and crystalline oxides' values were calculated beforehand in the DFT code, with the same PAW files. A threshold shift is the vacuum step of a blank, which is the same stack with a layer of HfO₂, less this stack's.", "check_against_measurements": "This method missed its check: for six elements, differences between mean shifts were 0.32 V off, where 0.25 was allowed and predicting no change gives 0.44. That supports a large change's direction, and not its size. The other quantities are unchecked. No measured shift was compared for Ra.", "limits": "There is no silicon channel, gate metal or fixed charge, and the layer was put at the interface by hand. The potentials have no explicit long-range electrostatics. PET-MAD's energies favour large dipoles more than r²SCAN's do, so it probably exaggerates differences between layers. The slab's free faces can set its gap. The melt's height is fixed by an assumed volume for each oxide, which the added thickness mostly repeats.", "note": "This is one small glass. Its step scatters from glass to glass by 0.6 to 1.2 V, depending on the layer, so only the mean of many is a prediction. A state's shares are as the DFT code divides it among the atoms, and another division would give other shares.", "zero_of_the_shifts": "The blank only adds HfO₂ to HfO₂, which should shift nothing, yet its vacuum step lies 0.26 ± 0.05 V from that of the stack with no layer, for an unknown cause. So the zero of these shifts is unsure by about that much, and those from the blank were mostly more negative than the measured ones.", "threshold_shift_of_all_cells_V": {"mean": -1.103, "standard_error": 0.084, "cells": 127, "mean_from_the_stack_with_no_layer": -0.842}, "r2SCAN": {"vacuum_step_hafnia_less_silica_eV": 0.292, "slab_gap_eV": 3.677, "highest_filled_state_shares": {"O": 0.96, "Si": 0.0, "Hf": 0.04, "Ra": 0.0, "La": 0.0}, "lowest_empty_state_shares": {"O": 0.63, "Si": 0.27, "Hf": 0.02, "Ra": 0.04, "La": 0.05}, "threshold_shift_V": -1.582, "largest_force_left_eV_per_angstrom": 0.109, "dopants": {"La": {"effective_coordination_number": 5.14, "oxygen_bond_angstrom": 2.432, "share_of_its_oxygens_on_Si": 0.48, "share_of_its_oxygens_on_Hf": 0.52}, "Ra": {"effective_coordination_number": 6.74, "oxygen_bond_angstrom": 2.836, "share_of_its_oxygens_on_Si": 0.19, "share_of_its_oxygens_on_Hf": 0.85}}, "Si_O_Si_bridges": 43, "oxygens_on_one_Si": 9, "O_O_bonds": 0}, "structure_from_the_learned_potentials": {"cell_angstrom": [10.5, 10.5, 30.0], "elements": "O Si O Si O O O Si Si Si Si O O O O O O O Si O O O O O O O O Si Si O O O Si Si Si Si O O O O O Si O Si Si O O Si O O O Si Si Si O O Si O O O O O O O O O O Si Si O O Si O O O Hf Hf O O O O Hf Hf O O Hf O O O Hf Hf O Hf O O O O O O Hf Hf Hf O Hf Hf O O O O O O O O O Hf Hf Hf O O O O Hf Hf O O O Hf O O Hf O Hf Hf O Hf O O O O Hf O O O O Ra O O O O O La La O Ra Ra Ra O La O O La O", "tags": "000111001000100001110011001000101100001100001110000111111100111110111110122111221122221221111121112222111211111111122221222222111121212122122222111111111111111111", "positions_angstrom": [[5.39, 8.342, 5.877], [2.246, 3.444, 5.961], [2.34, 6.485, 7.945], [3.594, 8.95, 10.845], [9.044, 5.214, 10.703], [9.638, 5.427, 13.887], [1.194, 2.421, 5.244], [0.856, 8.887, 6.46], [7.788, 4.424, 10.107], [4.861, 2.137, 6.576], [2.404, 6.354, 6.316], [0.125, 1.775, 7.569], [9.592, 9.41, 10.457], [1.341, 10.381, 6.022], [5.27, 7.155, 8.193], [6.27, 3.005, 6.588], [5.158, 4.375, 8.436], [3.607, 3.546, 10.433], [2.136, 1.022, 11.108], [5.329, 1.856, 14.523], [3.773, 2.955, 5.669], [7.704, 4.504, 8.472], [9.76, 9.134, 13.142], [4.716, 8.169, 14.515], [3.962, 6.274, 5.948], [1.108, 8.76, 8.057], [2.53, 7.994, 10.121], [6.443, 4.4, 7.44], [5.823, 9.786, 6.491], [7.312, 9.922, 5.902], [7.353, 0.252, 10.206], [1.628, 7.661, 5.721], [5.943, 5.362, 12.364], [7.738, 1.438, 11.225], [0.986, 2.712, 8.549], [5.941, 8.342, 9.048], [6.418, 5.698, 6.448], [5.719, 9.681, 8.12], [3.342, 0.026, 10.604], [9.095, 1.0, 11.99], [4.353, 1.982, 8.127], [0.433, 1.247, 6.065], [5.031, 0.62, 6.018], [8.786, 10.09, 6.455], [9.965, 10.102, 11.899], [5.098, 8.533, 10.417], [7.046, 5.845, 13.438], [1.553, 7.498, 8.959], [9.752, 8.802, 6.192], [9.444, 0.815, 5.603], [1.853, 4.984, 5.626], [3.836, 7.412, 13.433], [0.1, 5.171, 10.25], [6.218, 2.616, 13.443], [2.656, 1.833, 12.426], [1.603, 1.824, 9.779], [8.191, 4.893, 14.222], [7.878, 2.853, 10.467], [0.121, 3.906, 9.196], [8.699, 10.322, 8.07], [7.523, 8.249, 9.339], [6.502, 5.115, 10.869], [9.312, 9.004, 16.732], [0.34, 6.621, 9.545], [3.388, 8.688, 12.451], [2.088, 3.343, 7.56], [1.129, 4.939, 11.443], [8.335, 9.667, 9.492], [4.166, 3.298, 9.032], [1.021, 0.026, 11.739], [7.778, 3.978, 18.499], [5.295, 6.881, 6.591], [10.322, 6.567, 16.466], [7.805, 0.522, 24.752], [7.476, 9.272, 22.939], [7.382, 5.847, 19.948], [2.604, 9.905, 17.416], [3.777, 9.903, 19.569], [10.245, 0.527, 24.701], [4.948, 9.278, 22.743], [4.191, 8.244, 17.595], [9.291, 4.926, 17.333], [1.114, 4.022, 23.228], [2.554, 4.021, 24.754], [4.995, 7.526, 24.701], [8.95, 5.772, 24.328], [1.07, 3.986, 21.059], [7.804, 4.022, 24.756], [2.227, 2.272, 22.94], [0.906, 2.096, 20.064], [9.859, 7.853, 18.289], [1.387, 8.612, 18.643], [7.595, 2.731, 20.234], [6.521, 9.197, 19.068], [2.554, 0.521, 24.754], [10.445, 3.296, 16.886], [9.269, 9.576, 19.32], [1.375, 0.426, 21.049], [7.477, 2.273, 22.941], [3.699, 5.771, 24.329], [3.7, 9.27, 24.328], [6.364, 4.023, 23.229], [0.961, 7.476, 21.144], [10.443, 5.7, 20.708], [2.128, 9.016, 20.529], [2.226, 9.272, 22.939], [8.833, 4.535, 20.652], [8.154, 6.593, 18.09], [4.273, 0.603, 17.189], [3.037, 3.854, 15.993], [1.221, 0.877, 18.238], [5.519, 6.033, 18.962], [7.091, 0.589, 20.869], [2.287, 3.093, 18.86], [4.917, 7.907, 19.448], [1.113, 0.522, 23.228], [8.95, 2.272, 24.329], [10.245, 4.027, 24.698], [10.199, 2.279, 22.744], [8.945, 7.233, 20.346], [7.805, 7.522, 24.753], [1.114, 7.522, 23.226], [8.95, 9.272, 24.328], [2.554, 7.52, 24.752], [10.198, 9.281, 22.742], [10.198, 5.781, 22.742], [7.858, 9.193, 20.647], [2.07, 1.013, 15.774], [0.208, 5.788, 18.725], [5.53, 0.517, 18.773], [2.227, 5.77, 22.939], [1.838, 2.629, 16.957], [6.364, 7.522, 23.228], [3.417, 7.441, 20.56], [6.363, 0.521, 23.227], [6.447, 4.211, 21.07], [7.477, 5.771, 22.942], [10.245, 7.527, 24.699], [6.498, 7.543, 21.001], [3.699, 2.271, 24.33], [4.949, 2.278, 22.745], [4.994, 4.026, 24.701], [4.995, 0.524, 24.7], [4.948, 5.781, 22.744], [3.854, 4.511, 20.616], [7.873, 5.004, 15.821], [7.055, 0.931, 17.535], [2.097, 8.892, 15.786], [6.495, 1.578, 12.245], [5.692, 2.378, 19.382], [0.239, 7.562, 14.456], [9.318, 0.704, 17.545], [2.545, 6.548, 13.919], [5.687, 3.368, 16.805], [2.558, 6.31, 16.9], [6.715, 8.073, 16.22], [4.627, 6.314, 12.427], [2.737, 4.201, 12.688], [7.634, 3.339, 13.874], [9.479, 1.996, 19.642], [3.512, 0.243, 14.314], [5.318, 3.924, 12.908]]}, "structure_after_r2SCAN": {"cell_angstrom": [10.5, 10.5, 30.0], "elements": "O Si O Si O O O Si Si Si Si O O O O O O O Si O O O O O O O O Si Si O O O Si Si Si Si O O O O O Si O Si Si O O Si O O O Si Si Si O O Si O O O O O O O O O O Si Si O O Si O O O Hf Hf O O O O Hf Hf O O Hf O O O Hf Hf O Hf O O O O O O Hf Hf Hf O Hf Hf O O O O O O O O O Hf Hf Hf O O O O Hf Hf O O O Hf O O Hf O Hf Hf O Hf O O O O Hf O O O O Ra O O O O O La La O Ra Ra Ra O La O O La O", "tags": "000111001000100001110011001000101100001100001110000111111100111110111110122111221122221221111121112222111211111111122221222222111121212122122222111111111111111111", "positions_angstrom": [[5.39, 8.342, 5.877], [2.246, 3.444, 5.961], [2.34, 6.485, 7.945], [3.598, 8.977, 10.819], [9.071, 5.184, 10.711], [9.684, 5.478, 13.731], [1.194, 2.421, 5.244], [0.856, 8.887, 6.46], [7.809, 4.424, 10.101], [4.861, 2.137, 6.576], [2.404, 6.354, 6.316], [0.125, 1.775, 7.569], [9.578, 9.396, 10.451], [1.341, 10.381, 6.022], [5.27, 7.155, 8.193], [6.27, 3.005, 6.588], [5.158, 4.375, 8.436], [3.691, 3.482, 10.495], [2.184, 1.043, 11.094], [5.511, 1.97, 14.509], [3.773, 2.955, 5.669], [7.704, 4.504, 8.472], [9.781, 9.229, 13.135], [4.829, 8.266, 14.366], [3.962, 6.274, 5.948], [1.108, 8.76, 8.057], [2.56, 8.015, 10.074], [6.443, 4.4, 7.44], [5.823, 9.786, 6.491], [7.312, 9.922, 5.902], [7.328, 0.232, 10.175], [1.628, 7.661, 5.721], [5.96, 5.42, 12.304], [7.712, 1.436, 11.175], [0.986, 2.712, 8.549], [5.941, 8.342, 9.048], [6.418, 5.698, 6.448], [5.719, 9.681, 8.12], [3.368, 0.044, 10.533], [9.084, 1.029, 11.918], [4.353, 1.982, 8.127], [0.433, 1.247, 6.065], [5.031, 0.62, 6.018], [8.786, 10.09, 6.455], [9.98, 10.144, 11.865], [5.111, 8.556, 10.413], [7.07, 5.896, 13.379], [1.553, 7.498, 8.959], [9.752, 8.802, 6.192], [9.444, 0.815, 5.603], [1.853, 4.984, 5.626], [3.89, 7.453, 13.368], [0.142, 5.143, 10.292], [6.289, 2.692, 13.332], [2.729, 1.781, 12.426], [1.637, 1.845, 9.761], [8.257, 4.905, 14.044], [7.834, 2.84, 10.399], [0.121, 3.906, 9.196], [8.699, 10.322, 8.07], [7.526, 8.239, 9.301], [6.528, 5.147, 10.817], [9.467, 8.761, 16.452], [0.373, 6.604, 9.578], [3.356, 8.718, 12.41], [2.088, 3.343, 7.56], [1.177, 4.88, 11.456], [8.332, 9.654, 9.49], [4.226, 3.271, 9.09], [1.019, 0.063, 11.631], [7.888, 3.774, 18.299], [5.295, 6.881, 6.591], [10.429, 6.344, 16.293], [7.994, 0.317, 24.519], [7.666, 9.067, 22.706], [7.52, 5.624, 19.763], [2.705, 9.68, 17.22], [3.88, 9.73, 19.288], [10.435, 0.322, 24.468], [5.138, 9.073, 22.509], [4.287, 7.986, 17.407], [9.367, 4.727, 17.116], [1.304, 3.816, 22.994], [2.743, 3.815, 24.521], [5.184, 7.321, 24.468], [9.14, 5.567, 24.094], [1.25, 3.769, 20.796], [7.994, 3.816, 24.523], [2.417, 2.066, 22.706], [1.04, 1.902, 19.757], [9.994, 7.63, 18.059], [1.491, 8.406, 18.454], [7.72, 2.493, 20.008], [6.626, 8.99, 18.842], [2.744, 0.316, 24.52], [10.385, 3.005, 16.597], [9.366, 9.357, 19.04], [1.544, 0.274, 20.8], [7.666, 2.068, 22.707], [3.889, 5.566, 24.095], [3.89, 9.065, 24.094], [6.554, 3.818, 22.996], [1.118, 7.271, 20.913], [10.599, 5.489, 20.484], [2.269, 8.826, 20.32], [2.416, 9.067, 22.706], [8.993, 4.332, 20.428], [8.275, 6.39, 17.911], [4.439, 0.294, 16.838], [2.755, 3.68, 15.355], [1.324, 0.719, 18.0], [5.63, 5.783, 18.763], [7.287, 0.385, 20.669], [2.396, 3.007, 18.417], [5.049, 7.668, 19.235], [1.303, 0.317, 22.995], [9.14, 2.067, 24.096], [10.435, 3.822, 24.465], [10.389, 2.074, 22.51], [9.103, 7.022, 20.146], [7.995, 7.316, 24.52], [1.304, 7.317, 22.992], [9.139, 9.066, 24.095], [2.744, 7.315, 24.518], [10.388, 9.076, 22.509], [10.388, 5.576, 22.509], [7.996, 8.982, 20.401], [2.191, 0.768, 15.587], [0.314, 5.534, 18.496], [5.647, 0.274, 18.465], [2.416, 5.565, 22.706], [1.804, 2.449, 16.599], [6.554, 7.317, 22.994], [3.58, 7.291, 20.4], [6.553, 0.316, 22.994], [6.616, 3.972, 20.852], [7.667, 5.566, 22.708], [10.435, 7.322, 24.465], [6.656, 7.337, 20.772], [3.889, 2.066, 24.096], [5.139, 2.072, 22.512], [5.184, 3.821, 24.467], [5.185, 0.318, 24.466], [5.138, 5.575, 22.511], [4.012, 4.162, 20.448], [7.917, 4.872, 15.643], [7.184, 0.729, 17.273], [2.103, 8.634, 15.689], [6.443, 1.578, 12.169], [5.807, 2.113, 19.165], [0.319, 7.615, 14.423], [9.411, 0.483, 17.259], [2.68, 6.521, 13.895], [5.765, 3.36, 16.804], [2.61, 6.055, 16.851], [6.836, 7.85, 16.048], [4.693, 6.409, 12.336], [2.713, 4.143, 12.906], [7.757, 3.383, 13.551], [9.62, 1.798, 19.392], [3.863, 0.222, 14.272], [5.344, 3.983, 12.861]]}, "run_times": ["melt and quench of 2 cells with the learned potential PET-MAD, 64 runs (162 atoms): 2,928 to 5,736 s each on 4 vCPUs (AMD EPYC, Intel Xeon).", "r²SCAN relaxation, 128 runs (162 atoms): 255 to 2,929 s each on 16 vCPUs (AMD EPYC, Intel Xeon).", "HSE06 single point, 4 runs (162 atoms): 498 to 577 s each on 16 vCPUs (AMD EPYC)."]}